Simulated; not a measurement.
{"formula": "InW2O2F6", "space_group": "Cm", "property": "Bader charges", "method": {"name": "r²SCAN+U (U = 3 eV on W), with Bader's analysis of the density", "program": "our DFT code", "known_error": "In our tests on over 100 crystals, our DFT code's and VASP's mean charges of an element differed by 0.01 e in the median, and by about 0.3 e at most, in perchlorates, where our DFT code's match a calculation with all the electrons."}, "notes": ["Sites are numbered by element in the order of the structure's list, and are given only where an element's atoms differ by 0.05 e or more.", "A Bader charge is not an oxidation state: in a salt it's usually smaller, and in an alloy it also counts how the atoms share the space.", "Our own script averages the atoms' charges, and gives any maximum of the density on a bond between two like atoms of a non-metal or metalloid to those atoms.", "Electrons between the atoms, as in an electride, count as an atom's unless the density has a maximum there.", "The values leave out spin–orbit coupling.", "The remaining notes are on the crystal's structure and ground state.", "The magnetic orders were compared without spin–orbit coupling, which is strong on W, and can change which is lowest.", "r²SCAN+U can choose the wrong magnetic order, or give one to a crystal that really has none."], "caution": "The crystal's structure or ground state is in some doubt; see the notes after the results.", "structure": {"cell": {"a": 9.303, "b": 3.765, "c": 10.322, "beta": 112.93}, "sites": [["In", "2a", 0, 0, 0], ["W", "2a", 0.4464, 0, 0.3138], ["W", "2a", 0.4658, 0, 0.6463], ["O", "2a", 0.9474, 0, 0.3175], ["O", "2a", 0.9686, 0, 0.6322], ["F", "2a", 0.2856, 0, 0.1205], ["F", "2a", 0.312, 0, 0.435], ["F", "2a", 0.3215, 0, 0.7359], ["F", "2a", 0.5871, 0, 0.2119], ["F", "2a", 0.6009, 0, 0.5242], ["F", "2a", 0.6159, 0, 0.8399]], "relaxed_in": "r²SCAN+U (U = 3 eV on W)", "starting_structure": "a calculated one from the Open Quantum Materials Database"}, "values": {"mean_charges_e": {"In": 0.96, "W": 2.84, "O": -1.13, "F": -0.73}, "charges_of_unlike_sites_e": {"W1": 2.78, "W2": 2.89, "F1": -0.75, "F2": -0.73, "F3": -0.69, "F4": -0.75, "F5": -0.73, "F6": -0.73}, "mean_basin_volumes_Å3": {"In": 27.8, "W": 11.0, "O": 14.1, "F": 14.7}}, "ground_state": {"method": "r²SCAN+U", "program": "our DFT code", "energy_above_hull_meV_per_atom": 102, "magnetic_order": "ferromagnetic", "kind_of_order_is_decided_in_this_method": false}, "notes_on_the_results": {"notes": ["The remaining notes are on the crystal's structure and ground state.", "The crystal's relaxation began in space group C2/m with 11 atoms in the primitive cell, and didn't keep that symmetry.", "The lowest calculated mixture of competing phases rests on the fitted energy of W, with which that metal's compounds are usually off by 0.1 eV for each of its atoms, and seldom by over 0.3. Alloys and other metal-rich compounds of W are left out in r²SCAN+U, and one of them might lower the mixture.", "A U works against bonds between atoms of Mo or W, and favours moments in their place. In this crystal, atoms of Mo or W have moments, and their polyhedra share edges or faces. Not all such neighbours really bond. But if these do, their moments, their couplings and the gap may be false, and a form with shorter bonds may be more stable. An oxide may also seem much more stable than it is: of 36 with such moments, the U lowered the energy above the hull in 28, and by over 100 meV per atom in 11.", "The crystal comes out as a metal with its U, which suits insulators: a U favours moments, and an order of charges or orbitals that would open a gap can be missed."]}, "run_times": {"this_property": ["Our DFT code, r²SCAN+U single point with Bader charges (11 atoms, 540 k-points, spin-polarised): 79 s on 16 vCPUs (Intel Xeon)."]}}